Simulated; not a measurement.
{"formula": "NiRh14Al", "space_group": "P4/mmm", "property": "magnetic ground state among collinear orders", "method": {"name": "r²SCAN", "program": "dft", "known_error": "On metals of V to Ni other than oxides and halides in our tests, it told rightly whether a magnet has a net moment or is an antiferromagnet in 82 of 96, made strong magnets' net moments 14% too large on average, and gave moments to 13 of 22 that have no magnetic order. Its competing phases and elements may have used any of our builds. Put on one zero, their energies agreed within 0.13 meV per atom in nine of ten, but about one magnetic run in fifty ended in another state."}, "notes": ["The moments are spins alone, and a site's is that within a sphere whose radius is about 0.4 of its atom's shortest bond.", "A label such as Rh1 counts that element's sites, in the structure's order.", "The polarisation is averaged over about 0.1 eV.", "Moments that are too large can reverse the polarisation's sign, as they do in iron.", "In our tests r²SCAN made most magnetic metals' net moments too large, a few by over half. A weak moment can be several times too large, and even a large one may not be real."], "caution": "Some of these results are doubtful; see the notes after them.", "values": {"magnetic_order": "ferromagnetic", "kind_of_order_is_decided_in_this_method": true, "net_moment_μB_per_formula_unit": 2.98, "magnetisation_T": 0.16, "site_moments_μB": {"Ni": 0.94, "Rh1": 0.26, "Rh3": 0.19, "Rh4": 0.22, "Rh5": 0.14}, "spin_polarisation_at_fermi_level_percent": 4, "list_of_orders": [{"order": "parallel spins", "energy_meV_per_magnetic_atom": 0}, {"order": "spins opposed in none of the Ni–Ni pairs at 5.35 Å and all at 7.58 Å", "energy_meV_per_magnetic_atom": 3.9}, {"order": "spins opposed in 1/4 of the Ni–Ni pairs at 5.35 Å and none at 7.58 Å", "energy_meV_per_magnetic_atom": 18.6}, {"order": "spins opposed in half of the Ni–Ni pairs at 5.35 Å and none at 7.58 Å", "energy_meV_per_magnetic_atom": 23}, {"order": "spins opposed in all of the Ni–Ni pairs at 5.35 Å and all at 7.58 Å", "energy_meV_per_magnetic_atom": 24}]}, "structure": {"cell": {"a": 5.352, "c": 7.576}, "sites": [["Ni", "1a", 0, 0, 0], ["Rh", "1b", 0, 0, 0.5], ["Rh", "1d", 0.5, 0.5, 0.5], ["Rh", "2e", 0, 0.5, 0.5], ["Rh", "2f", 0, 0.5, 0], ["Rh", "8r", 0.2491, 0.2491, 0.2493], ["Al", "1c", 0.5, 0.5, 0]], "relaxed_in": "r²SCAN", "starting_structure": "a calculated one from the Alexandria database"}, "ground_state": {"method": "r²SCAN", "program": "dft", "energy_above_hull_meV_per_atom": 36}, "notes_on_the_results": {"notes": ["By their coarse meshes of k-points, the list's energies can be several meV off.", "This is the lowest state found from eight collinear starts. The list's distances and energies, per Ni, are from rougher runs with fewer k-points, on the structure relaxed from parallel spins. With the full k-points, and relaxed only where that promised a gain, the best other state lies 9.6 meV per Ni higher. The list leaves out further states, from +31 up."]}}